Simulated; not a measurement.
{"formula": "Tl2Fe3S4", "space_group": "Ibam", "property": "refractive index and optical absorption", "method": {"name": "r²SCAN by independent particles, moved to HSE06's gap, without excitons, local fields, phonons or spin–orbit coupling", "program": "The DFT code for HSE06 without symmetry, with its own PAW data, and the DFT code for the rest", "known_error": "We have no test on magnets, and in our tests on 54 other crystals with direct gaps over 1.2 eV, it missed the refractive index measured below the gap by 3% on average."}, "notes": ["HSE06 can open a false gap in a magnetic chalcogenide, pnictide or intermetallic compound of V, Cr, Fe, Co or Ni that is really a metal, or make a real gap far too wide: in one of our tests three times the measured one.", "The onsets share the error of HSE06's gap. In our tests on 44 magnetic insulators of 3d metals, HSE06 missed the measured gap, mostly an edge of absorption, by 0.7 eV on average, and was usually too wide.", "The remaining notes are on the crystal's structure and ground state.", "r²SCAN's large moments can open a gap in a chalcogenide or pnictide of Fe, Co or Ni that is really a metal, as FeSe is, though a real gap may also be over twice as wide.", "r²SCAN can choose the wrong magnetic order, or give one to a crystal that really has none."], "caution": "Some of these results are doubtful; see the notes after them.", "values": {"refractive_index_at_long_wavelengths": 2.85, "electronic_permittivity": 8.12, "refractive_index_at_589_nm": 3.21, "refractive_index_at_589_nm_by_polarisation": {"along a": 3.12, "along b": 3.51, "along c": 3.0}, "birefringence_at_long_wavelengths": 0.224, "birefringence_at_589_nm": 0.503, "abbe_number": null, "onset_of_direct_absorption_at_1_per_μm_eV": 1.78, "onset_above_band_gap_eV": 0.03, "onset_of_direct_absorption_at_10_per_μm_eV": 2.48, "direct_absorption_at_589_nm_per_μm": 8.5, "efficiency_of_an_ideal_solar_cell_0.5_μm_thick_by_direct_absorption_percent": 25.5}, "structure": {"cell": {"a": 5.397, "b": 10.543, "c": 13.666}, "sites": [["Tl", "8j", 0.237, 0.3759, 0], ["Fe", "4a", 0, 0, 0.25], ["Fe", "8g", 0, 0.2584, 0.25], ["S", "16k", 0.2389, 0.1285, 0.1487]], "relaxed_in": "r²SCAN", "starting_structure": "a measured one from the Crystallography Open Database"}, "ground_state": {"method": "r²SCAN", "program": "dft", "energy_above_hull_meV_per_atom": 0, "magnetic_order": "antiferromagnetic"}, "notes_on_the_results": {"notes": ["Every transition is moved up by 1.35 eV, which makes the least direct gap 1.78 eV, as in HSE06. The band gap in HSE06 is 1.76 eV, and without phonons nothing is absorbed between the two. The spectrum's run in the DFT code moved the transitions up by 0.81 eV, and our own script moved them from there to HSE06's direct gap, keeping their dipoles and finding the change in ε₁ by the Kramers–Kronig relation.", "Those HSE06 gaps are of the lowest state from five starts without symmetry, on the same structure, which wasn't relaxed in that state. The spectrum's shape is still that of r²SCAN's own state, whose orbitals may be filled another way, so it's less sure than usual, above all near the edge.", "The transition across r²SCAN's least direct gap is weak: its Kane energy 2|p|²/m is 0.02 eV, as a mean over polarisations (0.01 along a, 0.00 along b and 0.06 along c). The first transition at that point whose mean Kane energy is 1 eV or more lies 2.65 eV higher.", "Some polarisation reaches 1 per μm at 1.78 eV, and at 2.02 eV all of them do, a spread of 0.24 eV. By axis, it is first reached at 1.95 eV along a, 1.87 eV along b and 1.78 eV along c.", "Up to 9 eV, the mean ε₂, smoothed, has peaks of 9.1 at 3.3 eV and 8.4 at 5.7 eV.", "Light of 589 nm lies above the direct gap, so the index there is the real part of a complex one, which we haven't tested and which can change fast with the wavelength. The mean index rises by 0.2192 from 656 to 486 nm, for an Abbe number of 10.0, which doesn't count, since the crystal absorbs at or near those wavelengths.", "The mean indices, the absorption, its onsets and the efficiency are from n and k averaged over the three principal polarisations, whose permittivities are the eigenvalues of the complex tensor. The electronic permittivity is the mean of those eigenvalues in the static limit, and so needn't be the mean index squared. At 589 nm the three polarisations have indices of 3.00, 3.12 and 3.51, and coefficients 4πk/λ of 4.7, 18 and 2.6 per μm. Where the polarisations differ much, a real film or powder can be far from their mean, depending on its grains' size and orientation.", "Sunlight (AM1.5G) offers 20.9 mA/cm² above the band gap of 1.76 eV, of which a film 500 nm thick on a mirror, with no reflection at its front, absorbs 19.0. With only the radiative loss of a perfect absorber with that gap, a film's efficiency would be 25.5%. That is as uncertain as the absorption near the edge.", "The shift exceeds the gap that it corrects, so the strength of the absorption near the edge is uncertain. Where that absorption is strong, the index is uncertain too, even at long wavelengths. In a magnet one shift for all transitions is crude, and those within an ion's own shell, which colour many such crystals, are missing. Its magnetic order, with its orbitals, has less symmetry than the given structure, and so adds to any difference between polarisations. Domains, or warmth, would average that part out. If p, d or f levels of Tl form a band edge, spin–orbit coupling mixes them, which can brighten a weak or forbidden transition, though not one that parity forbids, and can shrink the spread between polarisations.", "The order of its spins splits polarisations that the given structure makes alike, so the spread of the onsets is unsure, and the birefringence may owe something to that order.", "The remaining notes are on the crystal's structure and ground state.", "In its magnetic order, a distortion strains the crystal by up to 0.4% and shifts atoms by up to 0.09 Å, which is averaged out in the structure that is given.", "The ground state's band edges weren't searched for again with spin–orbit coupling, so its gap with that may be too wide."]}, "run_times": {"this_property": ["HSE06 single point with band energies (36 atoms, 12 k-points, bands at 6 k-points, spin-polarised): 1.9 min on 32 vCPUs (AMD EPYC).", "HSE06 single point with band energies (36 atoms, 12 k-points, spin-polarised, from the usual start, bands at 6 k-points): 2.8 min on 16 vCPUs (Intel Xeon).", "HSE06 search for a lower state (36 atoms, 12 k-points, spin-polarised, without symmetry, with all 5 starts and their SCFs on moved atoms, bands at 6 k-points): 45 min on 16 vCPUs (Intel Xeon).", "r²SCAN single point with independent-particle optics, 2 runs (36 atoms, 96 k-points, spin-polarised): 3.8 min (1 k-point for the optics, 104 empty bands) and 97 min (206 empty bands) on 16 vCPUs (AMD EPYC).", "Together these used 41 vCPU-hours.", "Of these, the runs added for an absorption spectrum (methods run: r²SCAN) used 27 vCPU-hours.", "A calculation may also rest on runs that weren't added for it."]}}